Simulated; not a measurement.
{"step": "CH3OH* + Cl* → CH3O* + HCl*", "covered_by": "Cl*, 6 in the cell, or 5.3 a nm²", "face": "Mo(110)", "about": "Part of a network of reactions for the thermal atomic layer deposition of Mo on itself. The slab was cut from the crystal at rev-vdW-DF2's lattice (a = 3.149 Å), and is 6.7 Å thick, with its lowest 50% of atoms held. In rev-vdW-DF2's tests of this slab with Cl, CO and an adatom, a finer k-mesh than the energies' moved an energy of adsorption by up to 0.03 eV (1.5%), a wider cell (where the site was the same) by 0.02 eV (0.8%), and more held layers by 0.02 eV (0.9%), where the percentages are of those energies' mean size. ", "method": "Plane-wave PAW DFT in our DFT code. rev-vdW-DF2 made the structures and vibrations, from starts that learned potentials proposed, and r²SCAN+rVV10, optB88-vdW and RPBE are single points on those structures. optB88-vdW is close kin to rev-vdW-DF2, so their agreement shows little. RPBE has no dispersion, so it binds large fragments too weakly, to the slab and to each other. A star marks what is adsorbed. Energies are electronic, with no zero-point energy unless they say so. PET-MAD ran with D3 dispersion. The slab is Mo64, with its lowest 32 atoms held, in a cell of 1.12 nm² by 25 Å, with a dipole correction. Its k-mesh is 2×2 shifted for structures and 3×3 for energies, which are extrapolated from a Gaussian smearing of 0.2 eV. Each energy had a search for lower electronic states. rev-vdW-DF2's also tested for a magnet, and the other methods have spin only where it found one. In a bond or a structure the slab's atoms are marked (s) and the layer's (l), and z is from the slab's highest atom under the layer alone. Atoms count as bonded within 1.22 times the sum of their covalent radii plus 0.1 Å, and hollows of different stacking aren't told apart. Wavenumbers are with the slab held still, so by the reduced mass the stretch of a bond to one of its atoms is too low, by up to about half where that atom is much the lighter. The layer is held still too, so the stretch of a heavy atom's bond to one of its light atoms can be several times too low. The layer's copies are spectators, and whatever the equation names is added to them. Every structure has that same count, which stay whole on the slab but are arranged anew, and its energy is taken against the layer alone, as its own search arranged it, which needn't be the lowest way. What is added can squeeze the spectators into the rest of a small cell, which can cost more than on a wide face at this coverage. Only a metal atom that is added, bare or in a complex, may bond to spectators, and not if one of its ligands is their like. Any other bond to one counts as another species, and so as another step. Whether such a layer would form, or last at a process's temperature, isn't tested here. Each reactant and product is at its lowest found, in a cell of its own with the whole layer.", "the_layer_alone_in_rev-vdW-DF2": {"copies_by_their_bonds": {"Cl to 3 Mo": 6}}, "search": "The learned potential PET-MAD began 18 scans and 40 guesses with the bonds half made, tried tops in 80 further arrangements of the spectators, and refined the lowest. DFT tried 1 of its lowest paths, and a lower one may exist. Moves between sites, of the spectators too, are taken to be faster than the step.", "known_errors": ["Against 15 barriers of small molecules on Ru, Rh, Ir and NiAl, derived from measurements (three are those of functionals that match molecular beams, one of them RPBE), the mean absolute error was 0.41 eV (46% of the mean size) in rev-vdW-DF2, 0.50 (55%) in r²SCAN+rVV10, 0.35 (39%) in optB88-vdW and 0.16 (18%) in RPBE. On average rev-vdW-DF2 put the 7 from the gas 0.56 eV (77%) too low, the 5 splittings on the surface 0.29 eV (31%) too low and the 3 recombinations 0.28 eV (22%) too high. In rev-vdW-DF2, 29 differences between them of over 0.2 eV (0.87 on average) were 58% off, and 86% had the right sign. So rev-vdW-DF2 missed our pass mark (0.2 eV and 25%, with differences under 50% off and 85% right in sign). RPBE met it. Trends between faces are barely tested. No measured case had a halogen, a precursor or a large ligand, or was on Mo or a silicide.", "That check is of clean faces. Among spectators only two values were checked, water's binding among O on Ru and CO's barrier to burning among O on Rh (with 0.44 of a layer, against the measured 0.5), and the mean absolute error was 0.18 eV (20% of the mean size) in rev-vdW-DF2, 0.33 (37%) in r²SCAN+rVV10, 0.18 (21%) in optB88-vdW and 0.27 (30%) in RPBE. These are too few for a pass.", "A lower arrangement may exist. A fragment that is no step's reactant has seldom had such a start.", "Of 161 random states and tops on covered faces, a search twice as long from another seed found one lower by over 0.1 eV for 29 (18%), by 1.12 eV at most, and only a higher one for 25. It found one for 1 of the 2 that had none.", "In 14 random cases with no spin in the narrower cells, VASP's r²SCAN+rVV10 gave the saddles' heights over their two ends within 0.008 eV of this program's on average (1.0% of their mean size), and 0.04 eV at worst."], "outcome": "The top is a saddle that was converged on DFT's forces, with a negative curvature along its mode. DFT relaxations from its two sides gave the structures before and after it. Those could stop at 0.05 eV/Å, so either may be a shelf and no true minimum.", "top_above_the_reactants_eV": {"covered": {"rev-vdW-DF2": 0.92, "r²SCAN+rVV10": 1.0, "optB88-vdW": 0.91, "RPBE": 0.98, "range": "0.09 eV, 9% of their mean size (0.09 eV without RPBE)"}}, "top_above_the_products_eV": {"covered": {"rev-vdW-DF2": 0.23, "r²SCAN+rVV10": 0.32, "optB88-vdW": 0.2, "RPBE": 0.19, "range": "0.13 eV, 55% of their mean size (0.12 eV without RPBE)"}}, "reaction_energy_eV": {"covered": {"rev-vdW-DF2": 0.69, "r²SCAN+rVV10": 0.68, "optB88-vdW": 0.71, "RPBE": 0.79, "range": "0.11 eV, 15% of their mean size (0.03 eV without RPBE)", "signs": "agree"}, "clean": {"rev-vdW-DF2": 0.91, "r²SCAN+rVV10": 0.99, "optB88-vdW": 0.88, "RPBE": 0.98}}, "rates": {"about": "By transition-state theory, at kT/h over the highest in free energy of the top and the two sides, with no tunnelling, diffusion or count of equivalent paths. Where two fragments meet, a constant is per site, and is to be multiplied by both coverages. The adsorbate's atoms vibrate harmonically on a rigid slab, with imaginary modes and those under 50 cm⁻¹ raised to that, which understates the entropy of what is loosely bound. They leave out the layer's own vibrations and the entropy of its arrangements.", "°C": [200, 300, 400], "forward": {"rev-vdW-DF2_zero_point_change_to_the_top_eV": -0.15, "rev-vdW-DF2_prefactor_over_the_top_at_300_°C_per_s": "1.6e+13", "log10_rate_constant_per_s": {"rev-vdW-DF2": [5.0, 6.5, 7.5], "r²SCAN+rVV10": [4.1, 5.7, 6.9], "optB88-vdW": [5.1, 6.6, 7.6], "RPBE": [4.3, 5.9, 7.1], "range": [1.0, 0.9, 0.7], "range_without_RPBE": [1.0, 0.9, 0.7]}}, "backward": {"rev-vdW-DF2_zero_point_change_to_the_top_eV": -0.04, "rev-vdW-DF2_prefactor_over_the_top_at_300_°C_per_s": "3.7e+13", "log10_rate_constant_per_s": {"rev-vdW-DF2": [11.5, 11.9, 12.2], "r²SCAN+rVV10": [10.5, 11.1, 11.5], "optB88-vdW": [11.8, 12.2, 12.4], "RPBE": [11.9, 12.2, 12.5], "range": [1.4, 1.1, 1.0], "range_without_RPBE": [1.3, 1.1, 0.9]}}}, "in_rev-vdW-DF2": {"apart": {"CH3OH*": "O to 1 Mo", "Cl*": "Cl to 3 Mo", "CH3O*": "O to 3 Mo", "HCl*": "Cl to 1 Mo"}, "along_the_path": {"before": {"eV_against_the_top_on_the_structures_mesh": -1.03, "parting_O5–H6_Å": 0.98, "forming_H6–Cl7_Å": 3.58, "bonded": "O to 1 Mo; Cl to 3 Mo"}, "top": {"eV_against_the_top_on_the_structures_mesh": 0.0, "parting_O5–H6_Å": 1.62, "forming_H6–Cl7_Å": 1.36, "bonded": "O to 3 Mo; Cl to 1 Mo"}, "after": {"eV_against_the_top_on_the_structures_mesh": -0.31, "parting_O5–H6_Å": 3.26, "forming_H6–Cl7_Å": 1.38, "bonded": "O to 3 Mo; Cl to 1 Mo"}}, "at_the_top": {"bonds_to_the_slab_Å": {"O5–Mo(s)": [2.22, 2.33, 2.34], "Cl7–Mo(s)": [2.65]}, "own_bonds_Å": {"C1–H2": 1.1, "C1–H3": 1.1, "C1–H4": 1.1, "C1–O5": 1.46, "H6–Cl7": 1.36}, "bader_charge_e": -0.63, "bader_charges_e": {"C1": 0.41, "H2": 0.04, "H3": 0.04, "H4": 0.03, "O5": -1.13, "H6": 0.38, "Cl7": -0.4}, "work_function_eV": {"the_layer_alone": 4.61, "with_it": 4.19}, "wavenumbers_cm-1": "23i 45 78 110 132 156 215 248 286 568 658 898 1117 1118 1401 1423 1427 1965 2923 3006 3016", "to_the_nearest_spectators_Å": ["H4–Cl(l) 2.93", "Cl7–Cl(l) 3.44", "Cl7–Cl(l) 3.44"], "structure_Å": "C1 0.00 0.00 2.81; H2 -0.74 -0.61 3.34; H3 0.24 0.91 3.37; H4 0.92 -0.59 2.66; O5 -0.56 0.39 1.51; H6 -1.78 1.24 2.15; Cl7 -2.84 1.99 2.54; Mo(s) 0.66 -0.48 -0.13; Mo(s) -0.16 2.11 0.00; Mo(s) -2.06 -0.58 -0.01; Mo(s) -3.10 2.18 -0.10; Cl(l) 3.18 -2.27 1.87; Cl(l) -0.04 3.88 1.91; Cl(l) -3.69 -1.28 1.91"}}, "notes": ["On the clean face's lowest proposed path DFT found no saddle, as it only rises towards the products, so there is no top to compare."], "doubts": ["Some of these results are doubtful; see the notes after them."], "notes_on_the_results": {"doubts": ["In rev-vdW-DF2 1 of 6 starts of HCl* didn't stay as they were. The lowest of those became Cl* + H*, 0.03 eV above the given state, which may be short-lived.", "In rev-vdW-DF2 4 of 5 starts of HCl* on the clean face didn't stay as they were. The lowest of those became Cl* + H*, 2.54 eV below the given state, which may be short-lived."]}, "run_times": ["a search for a fragment's layers with the learned potential PET-MAD (80 atoms): 1,005 s on 16 vCPUs (AMD EPYC).", "anneals by molecular dynamics, and relaxations with a learned potential, and not DFT (70 atoms): 75 s on one shared H100.", "relaxations with a learned potential, and not DFT (70 atoms): 1 s on one shared H100.", "rev-vdW-DF2 relaxation of a slab in our DFT code, 5 runs (70 atoms): 36 to 125 s each on 16 vCPUs (AMD EPYC, Intel Xeon).", "rev-vdW-DF2 single point on a slab in our DFT code, with a search for lower electronic states, 4 runs (70 to 77 atoms): 19 to 968 s each on 16 vCPUs (AMD EPYC, Intel Xeon).", "a search for a fragment's poses with the learned potential PET-MAD (70 atoms): 112 s on 16 vCPUs (AMD EPYC).", "a search for a step's saddles with the learned potential PET-MAD, 2 runs (71 to 77 atoms): 1,790 to 1,847 s each on 16 vCPUs (AMD EPYC).", "a search for a fragment's poses among spectators with the learned potential PET-MAD (76 atoms): 343 s on 16 vCPUs (Intel Xeon).", "rev-vdW-DF2 search for a saddle and its ends in our DFT code, with the learned potential PET-MAD choosing the steps (77 atoms): 1,112 s on 16 vCPUs (Intel Xeon).", "r²SCAN+rVV10 single point on a slab in our DFT code, with a search for lower electronic states, 2 runs (70 to 77 atoms): 121 to 254 s each on 16 vCPUs (AMD EPYC, Intel Xeon).", "optB88-vdW single point on a slab in our DFT code, with a search for lower electronic states, 2 runs (70 to 77 atoms): 42 to 59 s each on 16 vCPUs (AMD EPYC).", "RPBE single point on a slab in our DFT code, with a search for lower electronic states, 2 runs (70 to 77 atoms): 31 to 74 s each on 16 vCPUs (AMD EPYC, Intel Xeon).", "rev-vdW-DF2 force constants of an adsorbate by finite differences in our DFT code, 2 runs (77 atoms): 408 to 832 s each on 16 vCPUs (Intel Xeon)."]}